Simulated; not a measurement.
{"formula": "YBi2O4F", "space_group": "P4/mmm", "property": "Bader charges", "method": {"name": "r²SCAN, with Bader's analysis of the density", "program": "our DFT code", "known_error": "In our tests on over 100 crystals, our DFT code's and VASP's mean charges of an element differed by 0.01 e in the median, and by about 0.3 e at most, in perchlorates, where our DFT code's match a calculation with all the electrons."}, "notes": ["A Bader charge is not an oxidation state: in a salt it's usually smaller, and in an alloy it also counts how the atoms share the space.", "Our own script averages the atoms' charges, and gives any maximum of the density on a bond between two like atoms of a non-metal or metalloid to those atoms.", "The values leave out spin–orbit coupling.", "The remaining notes are on the crystal's structure and ground state.", "The gap in r²SCAN is typically 20 to 30% too narrow, by our tests.", "With spin–orbit coupling a gap in r²SCAN is usually too narrow, so it needn't be nearer the real one than the gap without."], "values": {"mean_charges_e": {"Y": 2.28, "Bi": 1.92, "O": -1.32, "F": -0.85}, "mean_basin_volumes_Å3": {"Y": 11.8, "Bi": 20.3, "O": 13.2, "F": 18.2}}, "structure": {"cell": {"a": 3.803, "c": 8.534}, "sites": [["Y", "1a", 0, 0, 0], ["Bi", "2h", 0.5, 0.5, 0.2951], ["O", "4i", 0, 0.5, 0.163], ["F", "1b", 0, 0, 0.5]], "relaxed_in": "r²SCAN", "starting_structure": "a calculated one from the Open Quantum Materials Database"}, "ground_state": {"method": "r²SCAN", "program": "our DFT code", "energy_above_hull_meV_per_atom": 30, "magnetic_order": "none"}, "run_times": {"this_property": ["Our DFT code, r²SCAN single point with Bader charges (8 atoms, 294 k-points): 9 s on 4 vCPUs (AMD EPYC)."]}}